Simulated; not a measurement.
{"formula": "ZnAl2Se3S", "space_group": "P1", "property": "Bader charges", "method": {"name": "r²SCAN, with Bader's analysis of the density", "program": "our DFT code", "known_error": "In our tests on over 100 crystals, our DFT code's and VASP's mean charges of an element differed by 0.01 e in the median, and by about 0.3 e at most, in perchlorates, where our DFT code's match a calculation with all the electrons."}, "notes": ["A Bader charge is not an oxidation state: in a salt it's usually smaller, and in an alloy it also counts how the atoms share the space.", "Our own script averages the atoms' charges, and gives any maximum of the density on a bond between two like atoms of a non-metal or metalloid to those atoms.", "The remaining notes are on the crystal's structure and ground state.", "The gap in r²SCAN is typically 20 to 30% too narrow, by our tests."], "structure": {"cell": {"a": 5.504, "b": 5.517, "c": 6.625, "alpha": 114.62, "beta": 113.78, "gamma": 90.62}, "sites": [["Zn", "1a", 0, 0, 0], ["Al", "1a", 0.5109, 0.5101, 0.9999], ["Al", "1a", 0.7537, 0.2659, 0.5098], ["Se", "1a", 0.1349, 0.1237, 0.7368], ["Se", "1a", 0.3843, 0.8765, 0.2668], ["Se", "1a", 0.8911, 0.4033, 0.2669], ["S", "1a", 0.63, 0.6201, 0.7523]], "relaxed_in": "r²SCAN", "starting_structure": "a calculated one from the Open Quantum Materials Database"}, "values": {"mean_charges_e": {"Zn": 0.87, "Al": 2.26, "Se": -1.32, "S": -1.43}, "mean_basin_volumes_Å3": {"Zn": 14.3, "Al": 6.0, "Se": 35.1, "S": 31.9}}, "ground_state": {"method": "r²SCAN", "program": "our DFT code", "energy_above_hull_meV_per_atom": 6, "magnetic_order": "none"}, "run_times": {"this_property": ["Our DFT code, r²SCAN single point with Bader charges (7 atoms, 294 k-points): 11 s on 16 vCPUs (AMD EPYC)."]}}